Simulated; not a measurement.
{"formula": "Rb2ScNp3O12", "space_group": "R-3m", "property": "band gap", "method": {"name": "HSE06, without phonons or spin–orbit coupling", "program": "dft"}, "notes": ["HSE06 exaggerates a metal's splitting of the spins, and can make a half-metal of one that really has no such gap, or no moments.", "The calculation keeps the crystal's symmetry, so it could miss a gap that needs orbitals or charges to order, or atoms to pair.", "The remaining notes are on the crystal's structure and ground state.", "A partly filled 5f shell has several states in r²SCAN, and a calculation can end in one that is up to 0.1 eV per atom above the lowest, with another gap and another ranking of the magnetic orders.", "The ground state's moments on neptunium are the spins alone, without the orbital moments that spin–orbit coupling brings. The real moments on neptunium, and their order, may be quite different, or they may vanish.", "r²SCAN can give a metal moments that are too large, or that the real one lacks, and can choose the wrong order."], "caution": "Some of these results are doubtful; see the notes after them.", "values": {"band_gap_eV": 0.0, "gap_of_one_spin_eV": 3.33}, "structure": {"cell": {"a": 7.854, "c": 17.961}, "sites": [["Rb", "6c", 0, 0, 0.3731], ["Sc", "3a", 0, 0, 0], ["Np", "9d", 0.5, 0, 0.5], ["O", "18h", 0.1285, 0.8715, 0.1913], ["O", "18h", 0.1281, 0.8719, 0.9359]], "relaxed_in": "r²SCAN", "starting_structure": "a calculated one from the Alexandria database"}, "ground_state": {"method": "r²SCAN", "program": "dft", "energy_above_hull_meV_per_atom": 53, "band_gap_eV": 0.0, "band_gap_with_spin_orbit_eV": 0.0, "magnetic_order": "ferrimagnetic", "kind_of_order_is_decided_in_this_method": false}, "notes_on_the_results": {"notes": ["The bands touch, cross or nearly do, so any gap is under 0.05 eV.", "The band edges aren't followed once the gap has closed, so how far the bands overlap or have crossed is unknown.", "It is a half-metal in HSE06: the spin of the negative moments has a gap of 3.33 eV, with the Fermi level about 1.2 eV above the gap's lower edge.", "In r²SCAN it is a half-metal too.", "The remaining notes are on the crystal's structure and ground state.", "The magnetic order is undecided, since the lowest states are too close to rank with confidence.", "The pattern of the opposed spins is in doubt, since the order that was lowest in rougher runs seems to lack a change of structure by which the ground state gained.", "In its magnetic order, a distortion strains the crystal by up to 0.3% and shifts atoms by up to 0.05 Å, which is averaged out in the structure that is given.", "The ground state's Fermi level lies about 0.2 eV above a gap of about 0.5 eV, with 2 electrons between them for every 18 atoms, and less than 0.1 eV below a gap of about 1.1 eV, with 1 hole between them for every 18 atoms. r²SCAN puts the filled 5f levels of neptunium too high and the empty ones too low, which can close a gap, and then makes its magnetic order unreliable. Such salts are usually insulators, so the real crystal may well have a gap."], "on_the_method": {"known_error": "In our tests HSE06 and r²SCAN disagreed on which magnets are half-metals, as on Co₂MnSi and Co₂FeSi, and we have no test of one spin's gap against measurement."}}, "run_times": {"this_property": ["HSE06 single point with band energies (18 atoms, 60 k-points, bands at 5 k-points, spin-polarised): 16 min on 16 vCPUs (Intel Xeon).", "HSE06 single point with band energies, 3 runs (18 atoms, 60 k-points, bands at 5 k-points, spin-polarised): 6.5 to 12 min each on 32 vCPUs (Intel Xeon), summing to 28 min.", "PBEsol+U single point, 3 runs (18 atoms, 2×2×2 k-mesh, spin-polarised): 28 s to 2.8 min each on 4 vCPUs (Intel Xeon), summing to 4.0 min.", "PBEsol+U search for the lowest filling of the orbitals (18 atoms, 2×2×2 k-mesh, spin-polarised, light settings): 59 s on 4 vCPUs (Intel Xeon).", "Together these used 19 vCPU-hours."]}}